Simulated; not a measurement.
{"formula": "Na2Zn3(SeO3)4", "space_group": "C2/c", "property": "a calculation that gave no result", "of": "the gap in a hybrid that is tuned to an exact condition in this crystal", "method": {"name": "an optimally tuned hybrid, starting from the crystal as relaxed in r²SCAN", "program": "Our DFT code; Quantum ESPRESSO 7.5 and the patched development version 8.0dev_s227 for the tuning; Wannier90 4.0.3", "in_general": "It is a PBE-based variant of Wing et al.'s hybrid (arXiv:2012.03278). Exact exchange has a share 1/ε∞ at long range. At short range it is tuned until removing an electron from a valence Wannier function costs its level's depth. Elements beyond Ni bring spin–orbit coupling. On 16 simple solids' measured cells, ours missed measured gaps by 0.13 eV on average, 0.4 at worst, allowing for omitted zero-point motion. Quantum ESPRESSO gives the energies, Wannier90 the function, pydefect the images' term and our DFT code the bands. Our own scripts find the share and the function's level and spread, and take spin–orbit coupling and off-mesh edges from a simpler hybrid."}, "notes": ["Its times may leave out other runs that it had begun."], "structure": {"cell": {"a": 12.209, "b": 6.704, "c": 14.573, "beta": 90.2}, "sites": [["Na", "8f", 0.1266, 0.1345, 0.465], ["Zn", "4e", 0, 0.2315, 0.25], ["Zn", "8f", 0.0075, 0.3122, 0.868], ["Se", "8f", 0.1403, 0.33, 0.0682], ["Se", "8f", 0.1813, 0.1014, 0.7313], ["O", "8f", 0.0301, 0.4009, 0.14], ["O", "8f", 0.0679, 0.2107, 0.9845], ["O", "8f", 0.0982, 0.0879, 0.6368], ["O", "8f", 0.1274, 0.3088, 0.7808], ["O", "8f", 0.1283, 0.0892, 0.2964], ["O", "8f", 0.1752, 0.4515, 0.524]], "relaxed_in": "r²SCAN", "starting_structure": "a measured one from the Crystallography Open Database"}, "notes_on_the_results": {"notes": ["The electrons did not reach self-consistency in the tuning's supercell."]}, "run_times": {"this_calculation": ["Our DFT code, r²SCAN DFPT permittivity and Born charges with their ground state (42 atoms, 16 k-points, further k-points of its own for the field's response): 56 s on 16 vCPUs (Intel Xeon)."]}}